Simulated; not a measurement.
{"formula": "Ca2Ga7Ge", "space_group": "P-4m2", "property": "relaxed structure and formation energy", "method": {"name": "r²SCAN", "program": "dft", "known_error": "On alloys and other crystals with few anions or none in our tests, it missed measured formation enthalpies by 0.05 eV per atom and volumes by 1.5% on average. Its competing phases and elements may have used any of our builds. Put on one zero, their energies agreed within 0.13 meV per atom in nine of ten, but about one magnetic run in fifty ended in another state."}, "notes": ["A learned potential took the relaxation's first steps, and DFT finished it. No distortion of lower symmetry was looked for, except any that an order of spins or orbitals brings, so the crystal may be unstable against one.", "The hull is built from a list of measured and predicted phases of these elements, in the same method. Most of those were relaxed by a learned potential and then loosely by DFT, which in a few left the potential's cell as it was.", "The states at the Fermi level are averaged over about 0.1 eV.", "A label such as Ga1 counts that element's sites, in the structure's order.", "The formation energy is relative to fcc Ca, α-Ga and diamond Ge.", "Our list of phases has no other structure of this formula, so none was compared."], "caution": "Some of these results are doubtful; see the notes after them.", "structure": {"cell": {"a": 4.404, "c": 10.407}, "sites": [["Ca", "2g", 0, 0.5, 0.2486], ["Ga", "1a", 0, 0, 0], ["Ga", "1b", 0.5, 0.5, 0], ["Ga", "1c", 0.5, 0.5, 0.5], ["Ga", "2g", 0, 0.5, 0.6321], ["Ga", "2g", 0, 0.5, 0.867], ["Ge", "1d", 0, 0, 0.5]], "relaxed_in": "r²SCAN", "before_relaxation": {"source": "a calculated one from the Alexandria database", "space_group": "P-4m2", "cell": {"a": 4.424, "c": 10.675}, "sites": [["Ca", "2g", 0, 0.5, 0.2464], ["Ga", "1a", 0, 0, 0], ["Ga", "1b", 0.5, 0.5, 0], ["Ga", "1c", 0.5, 0.5, 0.5], ["Ga", "2g", 0, 0.5, 0.6342], ["Ga", "2g", 0, 0.5, 0.8668], ["Ge", "1d", 0, 0, 0.5]]}}, "values": {"formation_energy_eV_per_atom": -0.372, "energy_above_hull_meV_per_atom": 47, "cohesive_energy_eV_per_atom": 3.16, "band_gap_eV": 0.0, "states_at_fermi_level_per_eV_per_atom": 0.21, "unenhanced_sommerfeld_coefficient_mJ_per_K2_per_mol_of_atoms": 0.5, "density_g_per_cm3": 5.27, "volume_Å3_per_atom": 20.18, "magnetic_order": "none", "dimensions_of_bonding": 3, "is_polar": false, "nearest_neighbours_Å": {"Ga–Ga": 2.44, "Ga–Ge": 2.6, "Ca–Ga": 3.34}, "neighbours": {"Ca": "14 Ga at 3.34 to 3.42 Å and 2 Ge at 3.42 Å", "Ga1 and Ga2": "8 Ga (4 at 2.60 and 4 at 3.11 Å) and 4 Ca at 3.40 Å [distorted cuboctahedron]", "Ga3": "4 Ga at 2.60 Å, 4 Ge at 3.11 Å and 4 Ca at 3.42 Å [distorted cuboctahedron]", "Ga4": "3 Ga (1 at 2.44 and 2 at 2.60 Å), 2 Ge at 2.60 Å and 4 Ca at 3.35 Å", "Ga5": "5 Ga (1 at 2.44 and 4 at 2.60 Å) and 4 Ca at 3.34 Å", "Ge": "8 Ga (4 at 2.60 and 4 at 3.11 Å) and 4 Ca at 3.42 Å [distorted cuboctahedron]"}, "lowest_mixture_of_other_formulas": [{"formula": "CaGa4", "space_group": "I4/mmm", "share_of_atoms": 0.786, "formation_energy_eV_per_atom": -0.422, "structure_is_from": "the Materials Project"}, {"formula": "CaGa2Ge3", "space_group": "Cmc2_1", "share_of_atoms": 0.171, "formation_energy_eV_per_atom": -0.354, "structure_is_by_analogy": true}, {"formula": "CaGaGe", "space_group": "P6_3/mmc", "share_of_atoms": 0.043, "formation_energy_eV_per_atom": -0.619, "structure_is_from": "the Materials Project"}], "energy_above_that_mixture_meV_per_atom": 47}, "notes_on_the_results": {"notes": ["In a separate calculation of its elastic constants at 0 K, a strain lowered the structure's energy, so it came out mechanically unstable. These values are for it undistorted.", "The relaxed crystal is itself among the listed phases, one from Alexandria.", "No moments survive from a start with parallel spins."]}, "run_times": {"relaxation_and_ground_state": ["The learned potential PET-MAD, first guess at the structure, which DFT may not use (10 atoms): 11 s on 4 vCPUs (Intel Xeon).", "r²SCAN single point, 4 runs (10 atoms): from 12 s (75 k-points, spin-polarised) to 27 s (192 k-points, spin-polarised, light settings) on 4 vCPUs, summing to 78 s.", "r²SCAN relaxation (10 atoms, 196 k-points, 5 steps): 16 s on 4 vCPUs (AMD EPYC 9R45).", "r²SCAN single point with band energies (10 atoms, 256 k-points, bands at 115 k-points): 1.7 min on 4 vCPUs (Intel Xeon Platinum 8259CL).", "Together these used 14 vCPU-minutes."]}}